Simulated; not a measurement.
{"formula": "MgV2O6", "space_group": "C2/m", "property": "point defect", "of": {"defect": "Al on Mg's site"}, "method": {"name": "HSE06 supercell at one k-point, with the atoms held where r²SCAN left them after a search in PBEsol, and corrected for its size", "program": "VASP 6.6.1, with our DFT code for the band gap and the permittivities, and pydefect 0.10.1 for the correction", "known_error": "Twenty donors' levels were 0.13 eV from measured ones on average, but the eight deeper than 0.1 eV were 0.3 off and the worst 1.2."}, "notes": ["Charges from +1 to −1 were calculated, in a supercell of 72 atoms whose images lie 9.7 Å apart. There, at one mean-value k-point, away from Γ, VASP relaxed eight defect structures with PBEsol, and then, with r²SCAN, the best at each charge that the defect held. A relaxation stops, often at its first step in the second functional, once it is predicted to gain under 4 meV more in the first or 8 meV in the second, and that gain is counted. One that runs out of steps may have up to 50 meV left. The size correction (after Kumagai and Oba) uses a static permittivity of 8.1 to 19.4 by axis.", "Only the nearest neighbours are listed, so longer bonds may be left out.", "In such a compound of V, HSE06's gap may be too wide as well as too narrow, and the levels' depths err with it.", "The remaining notes are on the crystal's structure and ground state.", "A real form can lie above another if it is made at high pressure or temperature. DFT can also misrank two forms, as r²SCAN puts rutile above anatase, and hcp Co above bcc.", "In our tests on thirteen oxides of pentavalent V, the gap in r²SCAN was from 13% narrower than the measured one to 30% wider, and more often wider."], "caution": "The crystal's structure or ground state is in some doubt; see the notes after the results.", "values": {"host_band_gap_eV": 4.16, "stable_charges": [1, 0], "transition_levels": [{"charges": "+1/0", "above_valence_band_eV": 3.57, "below_conduction_band_eV": 0.58}]}, "structure": {"cell": {"a": 9.327, "b": 3.439, "c": 6.784, "beta": 111.58}, "sites": [["Mg", "2a", 0, 0, 0], ["V", "4i", 0.1952, 0, 0.6596], ["O", "4i", 0.0416, 0, 0.7267], ["O", "4i", 0.3085, 0, 0.4364], ["O", "4i", 0.3488, 0, 0.8853]], "relaxed_in": "r²SCAN", "starting_structure": "a measured one from the Crystallography Open Database"}, "ground_state": {"method": "r²SCAN", "program": "our DFT code", "energy_above_hull_meV_per_atom": 13, "magnetic_order": "none"}, "notes_on_the_results": {"notes": ["VASP then ran HSE06 on three of the defect's structures and on the perfect cell, with the atoms held. Those are the states that were stable in r²SCAN or might become so, and the hybrid hasn't tested any other charge. The valence-band top is the perfect cell's highest level, moved by r²SCAN's step from its k-point to the true top, and the gap of 4.2 eV is HSE06's by our DFT code.", "As the Fermi level rises through the gap, the defect's charge goes from +1 to 0. (+1/0) lies 3.57 eV above the valence-band top and 0.58 eV below the conduction-band bottom. No negative state was found to be stable in the gap (though the crossing (0/−1) lies only 0.02 eV inside the conduction band).", "Counting from the valence-band top, the study from r²SCAN's energies, in the same gap, has (+1/0) at 3.28 eV. Not all of that study's levels are settled.", "At a charge of +1, it has 6 O at 1.88 to 1.97 Å, where Mg had 6 O at 2.03 to 2.18 Å. At a charge of 0, with one unpaired electron and 64% of the atoms' spin on four V, it has 6 O at 1.89 to 1.96 Å, where Mg had 6 O at 2.03 to 2.18 Å.", "The remaining notes are on the crystal's structure and ground state.", "The crystal lies 13 meV per atom above another structure of this formula, one built by analogy with a form of NiV₂O₆, in space group C2/c."]}, "run_times": {"this_property": ["Our DFT code, r²SCAN single point (9 atoms, 108 k-points): 7 s on 4 vCPUs (AMD EPYC).", "Our DFT code, HSE06 single point with band energies (9 atoms, 108 k-points, bands at 6 k-points): 45 s on 16 vCPUs (AMD EPYC).", "Our DFT code, r²SCAN single point with band energies (9 atoms, 240 k-points, bands at 4 k-points): 8 s on 4 vCPUs (AMD EPYC).", "Our DFT code, r²SCAN DFPT Γ-point phonons, permittivity and Born charges with their ground state (9 atoms, 108 k-points, 108-point k-mesh for the density and further k-points of its own for the field's response): 13 s on 16 vCPUs (AMD EPYC).", "pydefect, finite-size charge corrections, 10 runs: 2 to 3 s each on 4 vCPUs, summing to 23 s.", "Its runs, timed or not, include those on the perfect crystal, and the semilocal search for the defect's structures."]}}